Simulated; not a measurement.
{"formula": "Cu4Au3Al", "space_group": "Immm", "property": "relaxed structure and formation energy", "method": {"name": "r²SCAN", "program": "our DFT code", "known_error": "On alloys and other crystals with few anions or none in our tests, it missed measured formation enthalpies by 0.05 eV per atom and volumes by 1.5% on average. Its competing phases and elements may have used any of our builds. Put on one zero, their energies agreed within 0.13 meV per atom in nine of ten, but about one magnetic run in fifty ended in another state."}, "notes": ["A learned potential took the relaxation's first steps, and DFT finished it. No distortion of lower symmetry was looked for, except any that an order of spins or orbitals brings, so the crystal may be unstable against one.", "The values with spin–orbit coupling rest on a further run, with no atom moved. All the others leave it out. In our tests on six compounds, our DFT code and VASP differed by 0.01 eV per atom on average in the coupling's effect on the formation energy.", "The hull is built from a list of measured and predicted phases of these elements, in the same method. Most of those were relaxed by a learned potential and then loosely by DFT, which in a few left the potential's cell as it was.", "In our tests the cohesive energies of 22 transition metals missed by 0.4 eV per atom on average, and a compound carries its elements' errors in proportion.", "The states at the Fermi level are averaged over about 0.1 eV.", "A label such as Cu1 counts that element's sites, in the structure's order.", "The formation energy is relative to fcc Cu, fcc Au and fcc Al.", "Our list of phases has no other structure of this formula, so none was compared."], "structure": {"cell": {"a": 3.633, "b": 3.97, "c": 15.635}, "sites": [["Cu", "4i", 0, 0, 0.246], ["Cu", "4j", 0.5, 0, 0.1331], ["Au", "2a", 0, 0, 0], ["Au", "4j", 0.5, 0, 0.3684], ["Al", "2c", 0.5, 0.5, 0]], "relaxed_in": "r²SCAN", "before_relaxation": {"source": "a calculated one from the Alexandria database", "space_group": "Immm", "cell": {"a": 3.581, "b": 4.043, "c": 16.168}, "sites": [["Cu", "4i", 0, 0, 0.2459], ["Cu", "4j", 0.5, 0, 0.1329], ["Au", "2a", 0, 0, 0], ["Au", "4j", 0.5, 0, 0.3692], ["Al", "2c", 0.5, 0.5, 0]]}}, "values": {"formation_energy_eV_per_atom": -0.138, "energy_above_hull_meV_per_atom": 14, "cohesive_energy_eV_per_atom": 3.82, "band_gap_eV": 0.0, "states_at_fermi_level_per_eV_per_atom": 0.24, "unenhanced_sommerfeld_coefficient_mJ_per_K2_per_mol_of_atoms": 0.56, "density_g_per_cm3": 12.84, "volume_Å3_per_atom": 14.09, "magnetic_order": "none", "formation_energy_with_spin_orbit_eV_per_atom": -0.154, "band_gap_with_spin_orbit_eV": 0.0, "states_at_fermi_level_with_spin_orbit_per_eV_per_atom": 0.24, "dimensions_of_bonding": 3, "is_polar": false, "nearest_neighbours_Å": {"Cu–Cu": 2.53, "Cu–Au": 2.64, "Au–Al": 2.69}, "neighbours": {"Cu1": "8 Cu (2 at 2.53, 4 at 2.69 and 2 at 2.74 Å) and 4 Au (2 at 2.64 and 2 at 2.67 Å) [cuboctahedron]", "Cu2": "4 Cu (2 at 2.53 and 2 at 2.74 Å), 6 Au (4 at 2.69 and 2 at 2.76 Å) and 2 Al at 2.88 Å [cuboctahedron]", "Au1": "4 Al at 2.69 Å, 4 Cu at 2.76 Å and 4 Au at 2.86 Å [cuboctahedron]", "Au2": "8 Cu (2 at 2.64, 2 at 2.67 and 4 at 2.69 Å), 2 Al at 2.75 Å and 2 Au at 2.86 Å [cuboctahedron]", "Al": "8 Au (4 at 2.69 and 4 at 2.75 Å) and 4 Cu at 2.88 Å [cuboctahedron]"}, "shortest_distances_of_other_pairs_Å": {"Al–Al": 3.63}, "lowest_mixture_of_other_formulas": [{"formula": "Cu3Au4Al", "space_group": "I4/mmm", "share_of_atoms": 0.5, "formation_energy_eV_per_atom": -0.16, "structure_is_from": "Alexandria"}, {"formula": "Cu3Au", "space_group": "Pm-3m", "share_of_atoms": 0.25, "formation_energy_eV_per_atom": -0.041, "structure_is_from": "the Materials Project"}, {"formula": "Cu2AuAl", "space_group": "Pmmn", "share_of_atoms": 0.25, "formation_energy_eV_per_atom": -0.245, "structure_is_by_analogy": true}], "energy_above_that_mixture_meV_per_atom": 14}, "notes_on_the_results": {"notes": ["The relaxed crystal is itself among the listed phases, one from Alexandria.", "No lower state came from starting with parallel spins."]}, "run_times": {"relaxation_and_ground_state": ["The learned potential PET-MAD, first guess at the structure, which DFT may not use (8 atoms): 14 s on 4 vCPUs (AMD EPYC).", "Our DFT code, r²SCAN single point, 5 runs (8 atoms): from 5 s (320 k-points, light settings) to 23 s (800 k-points) on 4 vCPUs, summing to 67 s.", "Our DFT code, r²SCAN relaxation, 2 runs (8 atoms): 10 s (320 k-points, 5 steps) and 58 s (800 k-points, 6 steps) on 4 vCPUs.", "Our DFT code, r²SCAN single point with band energies (8 atoms, 384 k-points, bands at 296 k-points): 52 s on 4 vCPUs (Intel Xeon Platinum 8259CL).", "Our DFT code, r²SCAN single point with density of states (8 atoms, 243 k-points, 1,944-point k-mesh for the density of states): 4 s on 16 vCPUs (AMD EPYC).", "Our DFT code, r²SCAN+SOC single point with density of states (8 atoms, 243 k-points, 1,944-point k-mesh for the density of states): 3 s on one H100 GPU.", "Together these used 14 vCPU-minutes and 3 s of an H100."]}}